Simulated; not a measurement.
{"formula": "SrLa2Cu2O6", "space_group": "I4/mmm", "property": "magnetic ground state among collinear orders", "method": {"name": "r²SCAN+U (U = 3 eV on Cu)", "program": "dft", "known_error": "It can choose the wrong order, or give one to a crystal that really has none, and on three antiferromagnets of divalent Cu in our tests, r²SCAN with a U made the strongest coupling 1.3 to 1.9 times the measured one. Its competing phases and elements may have used one too. Put on one zero, their energies agreed within 0.13 meV per atom in nine of ten, but about one magnetic run in fifty ended in another state."}, "notes": ["The moments are spins alone, and a site's is that within a sphere whose radius is about 0.4 of its atom's shortest bond.", "In our tests on ten oxides and oxychlorides of divalent Cu, the gap in r²SCAN with a U missed measured ones by 0.4 eV on average, and was from 1.0 too narrow to 0.4 too wide."], "caution": "Some of these results are doubtful; see the notes after them.", "values": {"magnetic_order": "antiferromagnetic", "kind_of_order_is_decided_in_this_method": true, "net_moment_μB_per_formula_unit": 0.0, "site_moments_μB": {"Cu": [0.58, -0.58]}, "list_of_orders": [{"order": "the ground state's order (spins opposed in all of the Cu–Cu pairs at 3.55 Å, all at 3.86 Å and half at 6.92 Å)", "energy_meV_per_magnetic_atom": -175}, {"order": "spins opposed in none of the Cu–Cu pairs at 3.55 Å, all at 3.86 Å and half at 6.92 Å", "energy_meV_per_magnetic_atom": -173}, {"order": "spins opposed in all of the Cu–Cu pairs at 3.55 Å, half at 3.86 Å and half at 6.92 Å", "energy_meV_per_magnetic_atom": -74}, {"order": "spins opposed in none of the Cu–Cu pairs at 3.55 Å, half at 3.86 Å and half at 6.92 Å", "energy_meV_per_magnetic_atom": -73}, {"order": "parallel spins", "energy_meV_per_magnetic_atom": 0}]}, "structure": {"cell": {"a": 3.858, "c": 19.824}, "sites": [["Sr", "2a", 0, 0, 0], ["La", "4e", 0, 0, 0.1769], ["Cu", "4e", 0, 0, 0.4105], ["O", "4e", 0, 0, 0.2938], ["O", "8g", 0, 0.5, 0.0882]], "relaxed_in": "r²SCAN+U (U = 3 eV on Cu)", "starting_structure": "a calculated one from the Materials Project"}, "ground_state": {"method": "r²SCAN+U", "program": "dft", "energy_above_hull_meV_per_atom": 9}, "notes_on_the_results": {"notes": ["By their coarse meshes of k-points, the list's energies can be several meV off.", "Spins are opposed in all of the Cu–Cu pairs at 3.55 Å and in all at 3.86 Å. The pairs that O bridges at over 140° are Cu–O–Cu at 3.86 Å (178°), all opposed.", "This is the lowest state found from nine collinear starts. The list's distances and energies, per Cu, are from rougher runs with fewer k-points, on the structure relaxed from parallel spins. With the two compared states relaxed and with the full k-points, this state lies 178 meV per Cu below parallel spins. The list leaves out further states, from −1.5 up. In the list, the state at 0 is a metal.", "The electrons with a U may settle in several states, and this is the lowest that a search found in this cell."]}}